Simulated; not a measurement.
{"formula": "BaPd2Ga2", "space_group": "C2/c", "property": "orbital make-up of the electronic states", "method": {"name": "r²SCAN, with Löwdin's projections of the states", "program": "our DFT code", "known_error": "In our tests on 61 crystals, our DFT code and VASP agreed within 0.05 eV on a centre and 1 point on a share nine times in ten, but another choice of orbitals often changes a share by 10 to 60% of itself, and typically moves a centre by 0.1 eV, or by 0.3 for an early metal's d and 0.7 for a metal's p."}, "notes": ["Our DFT code projects the states on free atoms' orbitals, made orthogonal by Löwdin's method, and our own script averages over energy, so counts and shares are approximate.", "A shell's centre is the mean energy of the middle 80% of its filled states, over all its element's atoms, and its marks are the means around their 10% and 90% points. Its count includes its share of the bonds, so a formally empty shell has one too.", "Energies are from the Fermi level, and states are counted down to −12 eV, or −17 for Ba 5p, Ga 4s and Ga 4p. A shell may have gaps between its marks, so its centre is a mean and needn't be a level. Weight in a distant band can pull a mark far out, and the centre too.", "Densities of states are of both spins, and are converged to about 5%, except beside narrow peaks and in dips. Those at the Fermi level are averaged over about 0.1 eV, so beside a steep edge they take in its tail.", "The rest of the states lies in shells that aren't named, such as most elements' outer s, or in no orbital, as between the atoms. Most metals' empty p shells aren't projected on, so their neighbours' counts and shares take in part of that weight.", "The empty d shell of Ba is projected on for the shares, and not for the counts.", "The d shell of Ba is wide enough to take in part of the neighbours' states, so its weight at the Fermi level can be too high.", "These states are calculated without spin–orbit coupling, which would split Ba 5p."], "structure": {"cell": {"a": 6.079, "b": 13.395, "c": 5.951, "beta": 112.97}, "sites": [["Ba", "4e", 0, 0.1134, 0.25], ["Pd", "4e", 0, 0.5222, 0.25], ["Pd", "4e", 0, 0.7538, 0.25], ["Ga", "8f", 0.1409, 0.3635, 0.1149]], "relaxed_in": "r²SCAN", "starting_structure": "a calculated one from the Open Quantum Materials Database"}, "values": {"filled_shells": {"Ba 5p": {"electrons_per_atom": 6.0, "centre_eV": -13.78, "lower_mark_eV": -13.9, "upper_mark_eV": -13.1}, "Pd 4d": {"electrons_per_atom": 9.4, "centre_eV": -3.33, "lower_mark_eV": -4.6, "upper_mark_eV": -2.3}, "Ga 4s": {"electrons_per_atom": 1.3, "centre_eV": -6.45, "lower_mark_eV": -8.1, "upper_mark_eV": -1.7}, "Ga 4p": {"electrons_per_atom": 2.3, "centre_eV": -2.62, "lower_mark_eV": -6.3, "upper_mark_eV": -0.4}}, "states_at_the_fermi_level_per_eV_per_atom": 0.41, "mean_states_per_eV_per_atom_in_ranges_from_the_fermi_level": {"−1.5 to 0 eV": 0.41, "−0.3 to 0 eV": 0.42, "0 to 0.3 eV": 0.46, "0 to 1.5 eV": 0.51}, "shares_at_the_fermi_level_percent": {"Ga 4p": 49, "Ba 5d": 21, "Pd 4d": 19, "Ga 4s": 4, "the rest": 7}, "states_at_the_fermi_level_per_eV_per_atom_of_its_element": {"Ba 5d": 0.44, "Pd 4d": 0.19, "Ga 4s": 0.041, "Ga 4p": 0.51}}, "ground_state": {"method": "r²SCAN", "program": "our DFT code", "energy_above_hull_meV_per_atom": 15, "magnetic_order": "none"}, "notes_on_the_results": {"notes": ["Within 1.5 eV of the Fermi level the density of states, per eV and atom and averaged over about 0.1 eV, is highest (0.60) at +0.60 eV. Within 1.5 eV of the Fermi level it is lowest (0.33) at −0.90 eV.", "The remaining notes are on the crystal's structure and ground state.", "The crystal lies 15 meV per atom above another structure of this formula, one built by analogy with a form of BaPt₂Ga₂, in space group P2_1/c."]}, "run_times": {"this_property": ["Our DFT code, r²SCAN single point with density of states, 2 runs (10 atoms, 7×7×7 k-mesh, 2,028-point k-mesh for the density of states): 61 to 64 s each on 16 vCPUs (AMD EPYC).", "Of these, the runs added for the analysis of the shells (methods run: r²SCAN) used 17 vCPU-minutes.", "Of these, the runs added for the analysis of the Fermi level (methods run: r²SCAN) used 16 vCPU-minutes.", "A calculation may also rest on runs that weren't added for it."]}}